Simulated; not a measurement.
{"formula": "DyFeO3", "space_group": "Pnma", "property": "surface energy and band edges", "of": {"face": "(1 0 0)", "termination": "2 O, with Dy at 0.71 Å beneath it as cut"}, "method": {"name": "r²SCAN+U (U = 2.5 eV on Fe) on a slab, with HSE06 for the band edges that are marked so", "program": "our DFT code", "known_error": "Magnets with a gap are untested, and on ten faces of other crystals ionisation energies were on average 0.8 eV too low in r²SCAN and 0.4 eV off in HSE06, and up to 1.7 and 1.1 too low. No slab in those tests had a U."}, "notes": ["The slab was started in the crystal's magnetic order, and no other was tried at the face.", "The band edges are the crystal's own, and leave out the face's states in the gap.", "The moments are sizes, for each element's outermost atoms, however deep those lie. Each is within a sphere whose radius is about 0.4 of its atom's shortest bond, so a change in that bond at the face changes the value by that alone.", "The cut breaks 14.9 Dy–O (2.29 to 2.48 Å) and 10.0 Fe–O (2.03 Å) bonds per nm², for the two new faces together.", "With a U, the d or f electrons at a face may have several states, and no other was sought.", "The band edges leave out the 4f levels of Dy, which may really lie in the gap and set the ionisation energy or the affinity.", "The slab is bare and stoichiometric. A learned potential (PET-OMat) chose its cut and starting positions, from which r²SCAN+U relaxed it, with its middle held. A reconstruction may have been missed.", "The remaining notes are on the crystal's structure and ground state.", "Dy is calculated as trivalent, with its 4f electrons held in the core, so their moment and levels are left out. Its PAW file is pslibrary's, regenerated with an added f projector that was set by agreement with VASP.", "In our tests on oxides, the gap in r²SCAN with a U missed measured ones by 0.5 eV on average, and was about as often too wide as too narrow.", "r²SCAN+U can choose the wrong magnetic order, or give one to a crystal that really has none."], "structure": {"cell": {"a": 5.599, "b": 7.617, "c": 5.272}, "sites": [["Dy", "4c", 0.0696, 0.25, 0.4803], ["Fe", "4a", 0, 0, 0], ["O", "4c", 0.4597, 0.25, 0.6132], ["O", "8d", 0.1956, 0.5581, 0.6928]], "relaxed_in": "r²SCAN+U (U = 2.5 eV on Fe)", "starting_structure": "a measured one from the Crystallography Open Database", "slab": {"atoms": 60, "thickness_A": 16.8, "surface_cell": {"a": 5.27, "b": 7.62, "gamma": 90.0}}}, "values": {"surface_energy_J_per_m2": 1.41, "ionisation_energy_eV": 6.26, "electron_affinity_eV": 3.58, "ionisation_energy_hse06_eV": 6.88, "electron_affinity_hse06_eV": 3.24, "gap_at_face_eV": 2.45, "filled_surface_states_above_valence_top_eV": 0.23, "tensile_surface_stress_averaged_over_directions_N_per_m": 0.9, "outer_atoms_move_out_from_slab_middle_A": {"O": -0.24}, "moment_within_spheres_of_topmost_atoms_μB": {"Fe": 3.77}, "their_moment_within_spheres_in_the_crystal_μB": {"Fe": 3.93}}, "ground_state": {"method": "r²SCAN+U", "program": "our DFT code", "energy_above_hull_meV_per_atom": 0, "magnetic_order_without_4f_moments": "antiferromagnetic"}, "run_times": {"this_property": ["The learned potential PET-OMat, first guess at the structure, which DFT may not use (20 atoms): 14 s on 4 vCPUs (AMD EPYC).", "The learned potential PET-OMat, screening and relaxations of candidate slabs, 4 runs: from 74 s (at most 96 atoms, 1 face) to 4.6 min (at most 96 atoms, 11 faces) on 16 vCPUs, summing to 12 min.", "Our DFT code, r²SCAN+U relaxation in a fixed cell, 8 runs (spin-polarised, cell with vacuum): from 45 s (40 atoms, 9 k-points, 7 steps) to 2.5 min (120 atoms, 6 k-points, 6 steps) on 16 vCPUs (AMD EPYC), summing to 10 min.", "Our DFT code, r²SCAN+U single point, 4 runs (spin-polarised): from 13 s (20 atoms, 60 k-points) to 4.1 min (80 atoms, 6 k-points, cell with vacuum) on 4 vCPUs, summing to 5.2 min.", "Our DFT code, r²SCAN+U single point, 11 runs (spin-polarised, cell with vacuum): from 15 s (40 atoms, 6 k-points) to 1.9 min (120 atoms, 6 k-points) on 16 vCPUs (AMD EPYC), summing to 7.6 min.", "Our DFT code, r²SCAN+U single point with band energies, 4 runs (spin-polarised, cell with vacuum): from 1.7 min (60 atoms, 12 k-points, bands at 22 k-points) to 3.6 min (120 atoms, 6 k-points, bands at 17 k-points) on 16 vCPUs (AMD EPYC), summing to 10 min.", "Our DFT code, r²SCAN+U single point with band energies (20 atoms, 32 k-points, bands at 1 k-point, spin-polarised): 17 s on 4 vCPUs (AMD EPYC).", "Our DFT code, HSE06 single point with band energies (20 atoms, 32 k-points, bands at 1 k-point, spin-polarised): 2.6 min on 16 vCPUs (AMD EPYC).", "Our DFT code, HSE06 single point (80 atoms, 4 k-points, spin-polarised, cell with vacuum): 91 min on 32 vCPUs (AMD EPYC).", "Our DFT code, HSE06 single point, 3 runs (40 atoms, 6 k-points, spin-polarised, cell with vacuum): 23 to 33 min each on 16 vCPUs (AMD EPYC), summing to 88 min.", "Together these used 84 vCPU-hours.", "These runs were for 4 cuts of its faces together."]}}